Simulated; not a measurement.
{"formula": "MnB", "space_group": "Pnma", "property": "surface energy and work function", "of": {"face": "(0 0 1)", "termination": "MnB, with MnB at 1.07 Å beneath it as cut"}, "method": {"name": "r²SCAN on a slab", "program": "dft", "known_error": "In our r²SCAN tests on four faces of Fe and Ni, work functions were 0.25 to 1.0 eV too low, and Fe's mean surface energy matched measurement; other magnets' are untested."}, "notes": ["The slab was started in the crystal's magnetic order, and no other was tried at the face.", "The surface stress is rough: in our test on one face of a metal, it went from 0.8 to 1.9 N/m with the mesh and the thickness.", "The moments are sizes, for each element's outermost atoms, however deep those lie. Each is within a sphere whose radius is about 0.4 of its atom's shortest bond, so a change in that bond at the face changes the value by that alone.", "The cut breaks 37.0 Mn–B (2.17 to 2.22 Å), 37.0 Mn–Mn (2.62 to 2.66 Å) and 12.3 B–B (1.80 Å) bonds per nm², for the two new faces together.", "The slab is bare and stoichiometric. A learned potential (PET-OMat) chose its cut and starting positions, from which r²SCAN relaxed it. A reconstruction may have been missed, and no other thickness was tried.", "The remaining notes are on the crystal's structure and ground state.", "r²SCAN can give a metal moments that are too large, or that the real one lacks, and can choose the wrong order."], "structure": {"cell": {"a": 5.485, "b": 2.956, "c": 4.106}, "sites": [["Mn", "4c", 0.1749, 0.25, 0.1223], ["B", "4c", 0.0339, 0.25, 0.6162]], "relaxed_in": "r²SCAN", "starting_structure": "a measured one from the Crystallography Open Database", "slab": {"atoms": 24, "thickness_A": 12.3, "surface_cell": {"a": 2.96, "b": 5.49, "gamma": 90.0}}}, "values": {"surface_energy_J_per_m2": 3.02, "work_function_eV": 4.65, "tensile_surface_stress_averaged_over_directions_N_per_m": 1.5, "outer_atoms_move_out_from_slab_middle_A": {"Mn": 0.03, "B": -0.1}, "moment_within_spheres_of_topmost_atoms_μB": {"Mn": 2.85}, "their_moment_within_spheres_in_the_crystal_μB": {"Mn": 2.15}}, "ground_state": {"method": "r²SCAN", "program": "dft", "energy_above_hull_meV_per_atom": 0, "magnetic_order": "ferromagnetic"}, "run_times": {"this_property": ["The learned potential PET-OMat, screening and relaxations of candidate slabs, 3 runs (at most 96 atoms): from 22 s (1 face) to 2.1 min (14 faces) on 16 vCPUs, summing to 2.9 min.", "r²SCAN relaxation in a fixed cell, 3 runs (spin-polarised, cell with vacuum): from 97 s (24 atoms, 91 k-points, 5 steps) to 4.5 min (48 atoms, 45 k-points, 5 steps) on 16 vCPUs (AMD EPYC), summing to 8.7 min.", "r²SCAN single point, 6 runs (spin-polarised): from 34 s (8 atoms, 3,234 k-points) to 5.1 min (48 atoms, 98 k-points, cell with vacuum) on 16 vCPUs, summing to 11 min.", "Together these used 6.1 vCPU-hours.", "These runs were for 3 cuts of its faces together."]}}